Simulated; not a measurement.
{"formula": "Sc2Ta4Al3C3", "space_group": "C2/c", "property": "Bader charges", "method": {"name": "r²SCAN, with Bader's analysis of the density", "program": "our DFT code", "known_error": "In our tests on over 100 crystals, our DFT code's and VASP's mean charges of an element differed by 0.01 e in the median, and by about 0.3 e at most, in perchlorates, where our DFT code's match a calculation with all the electrons."}, "notes": ["A Bader charge is not an oxidation state: in a salt it's usually smaller, and in an alloy it also counts how the atoms share the space.", "Our own script averages the atoms' charges, and gives any maximum of the density on a bond between two like atoms of a non-metal or metalloid to those atoms.", "Electrons between the atoms, as in an electride, count as an atom's unless the density has a maximum there.", "The values leave out spin–orbit coupling."], "values": {"mean_charges_e": {"Sc": 1.6, "Ta": 1.06, "Al": -0.47, "C": -2.01}, "mean_basin_volumes_Å3": {"Sc": 11.1, "Ta": 15.5, "Al": 20.2, "C": 12.4}}, "structure": {"cell": {"a": 9.511, "b": 5.486, "c": 14.339, "beta": 103.19}, "sites": [["Sc", "8f", 0.0444, 0.0799, 0.8975], ["Ta", "8f", 0.1113, 0.4075, 0.0821], ["Ta", "8f", 0.2265, 0.4206, 0.418], ["Al", "4e", 0, 0.4407, 0.25], ["Al", "8f", 0.2372, 0.1513, 0.2514], ["C", "4c", 0.25, 0.25, 0], ["C", "8f", 0.0847, 0.2538, 0.4999]], "relaxed_in": "r²SCAN", "starting_structure": "a calculated one from the Open Quantum Materials Database"}, "ground_state": {"method": "r²SCAN", "program": "our DFT code", "energy_above_hull_meV_per_atom": 0, "magnetic_order": "none"}, "run_times": {"this_property": ["Our DFT code, r²SCAN single point with Bader charges (24 atoms, 243 k-points): 34 s on 16 vCPUs (AMD EPYC)."]}}